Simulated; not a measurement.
{"formula": "Ce2MgCu2", "space_group": "P4/mbm", "property": "altermagnetism and spin splitting", "method": {"name": "r²SCAN", "program": "dft", "known_error": "Its classing of a given order agreed with a second analysis for all 137 antiferromagnets in our tests, so it is as sure as the calculated order and structure."}, "notes": ["In the calculated order, spins are opposed in all of the Ce–Ce pairs at 3.76 Å and in none at 3.81 Å. The real crystal's pattern can be another.", "The remaining notes are on the crystal's structure and ground state.", "r²SCAN leaves the 4f electron of trivalent Ce at the Fermi level, which can make an insulator a metal. A partly filled 4f shell has several states in r²SCAN, and a calculation can end in one that is up to 0.1 eV per atom above the lowest.", "r²SCAN can give a metal moments that are too large, or that the real one lacks, and can choose the wrong order."], "structure": {"cell": {"a": 7.893, "c": 3.756}, "sites": [["Ce", "4g", 0.1707, 0.6707, 0], ["Mg", "2b", 0, 0, 0.5], ["Cu", "4h", 0.3808, 0.8808, 0.5]], "relaxed_in": "r²SCAN", "starting_structure": "a calculated one from the Materials Project"}, "values": {"is_altermagnet": false, "largest_spin_moment_within_a_sphere_μB": 0.97, "best_other_order_less_best_altermagnet_meV_per_magnetic_atom": -5.2}, "ground_state": {"method": "r²SCAN", "program": "dft", "energy_above_hull_meV_per_atom": 0, "magnetic_order": "antiferromagnetic"}, "notes_on_the_results": {"notes": ["It isn't an altermagnet, since a translation takes one spin's atoms to the other's, which makes the two spins' bands the same at every k-point. Of the orders that were searched, the best altermagnet lies 5.2 meV per Ce higher. That compares the best order of each sort on the structure and k-points of the search's rougher runs, and so leaves out what each gains by relaxing."]}}